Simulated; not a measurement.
{"formula": "KBr", "space_group": "Fm-3m", "property": "the optical frequencies, with the atoms that move in each", "method": {"name": "lattice dynamics at Γ, starting from the crystal as relaxed in SCAN", "program": "VASP 6.6.1", "run_in": "SCAN", "as_run": ["VASP calculated the vibrations at Γ from displacements in SCAN, for the relaxed crystal."], "in_general": "The harmonic frequencies at the zone centre of the primitive cell are calculated in the ground state's own method and magnetic order, for a metal or an insulator. They leave out the longitudinal shift, anharmonicity and the rest of the zone, so they can't show that a crystal is stable. Against 15 or more crystals' measurements, r²SCAN's and HSE06's highest frequency was typically 2 or 3% off, more if soft. Our DFT code gives the force constants, or VASP the forces on displaced atoms, from which our own scripts take them. The scripts impose the crystal's symmetry and the acoustic sum rule, and find the modes."}, "notes": ["VASP calculated the vibrations at Γ from displacements in SCAN, for the relaxed crystal."], "structure": {"cell": {"a": 6.566}, "sites": [["K", "4a", 0, 0, 0], ["Br", "4b", 0.5, 0.5, 0.5]], "relaxed_in": "SCAN", "starting_structure": "a measured one from the Crystallography Open Database"}, "values": {"lowest_optical_vibration_at_Γ_in_cm⁻¹": 120, "highest_vibration_at_Γ_without_the_longitudinal_shift_in_cm⁻¹": 120}, "notes_on_the_results": {"notes": ["Optical vibrations at Γ in cm⁻¹: 120 (×3). Its kinetic energy is 67% K and 33% Br. In a polar crystal these are the transverse frequencies.", "Each element's frequency in cm⁻¹, if one of its atoms moved in every primitive cell, all in step, with the other atoms held, as a root mean square over sites and directions: K 98 and Br 69. The root mean square of all the frequencies at Γ, with the three acoustic ones as zero, is 85 cm⁻¹."]}, "run_times": {"this_calculation": ["VASP, SCAN forces in one displaced cell for Γ phonons, 2 runs (2 atoms, 5×5×5 k-mesh): 20 s each on 16 vCPUs (AMD EPYC)."]}}